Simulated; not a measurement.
{"formula": "InTe", "space_group": "Fm-3m", "property": "core-level binding energy in X-ray photoemission", "of": {"line": "In 3d5/2"}, "method": {"name": "HSE06 without the valence electrons' spin–orbit coupling, with a core electron lifted to the Fermi level on one atom in a supercell of 32 atoms, and the valence electrons relaxed (ΔSCF)", "program": "dft", "known_error": "In our tests without moments, this calculation in HSE06 put 15 measured lines of elements past Ti too low by 0.4 to 2.8 eV, so only differences between one element's crystals should be set against measurements."}, "notes": ["The energies are the calculation's own, with no measured line to set their scale. In the supercell, the DFT code's search for a lower state of the electrons was off. Satellites, vibrations and surfaces are left out.", "The remaining notes are on the crystal's structure and ground state.", "The measured crystal that matches it was made under high pressure, and may be only metastable at normal pressure.", "A real form can lie above another if it is made at high pressure or temperature. DFT can also misrank two forms, as r²SCAN puts rutile above anatase, and hcp Co above bcc."], "caution": "The crystal's structure or ground state is in some doubt; see the notes after the results.", "structure": {"cell": {"a": 6.19}, "sites": [["In", "4a", 0, 0, 0], ["Te", "4b", 0.5, 0.5, 0.5]], "relaxed_in": "r²SCAN+rVV10", "starting_structure": "a measured one from the Crystallography Open Database"}, "values": {"binding_energy_from_the_fermi_level_eV": 441.68, "counted_from": "the Fermi level"}, "ground_state": {"method": "r²SCAN+rVV10", "program": "dft", "energy_above_hull_meV_per_atom": 48, "magnetic_order": "none"}, "notes_on_the_results": {"notes": ["The same calculation in plain r²SCAN gives 444.07 eV. Part of that difference is the core's own, and alike in all of the element's crystals.", "The energies include +0.11 eV, by which a finer search of the k-points moves their zero in the ground state's own functional.", "The remaining notes are on the crystal's structure and ground state.", "The crystal lies 48 meV per atom above another structure of this formula, one built by analogy with a form of InSe, in space group R3m."]}, "run_times": {"this_property": ["HSE06 single point (2 atoms, 432 k-points): 15 s on 16 vCPUs (Intel Xeon).", "HSE06 ΔSCF core-level binding energy from a ground state and a spin-polarised core-hole run (32 atoms, 3×3×3 k-mesh): 4.9 min on 32 vCPUs (AMD EPYC).", "r²SCAN+rVV10 single point (2 atoms, 432 k-points): 8 s on 4 vCPUs (Intel Xeon).", "r²SCAN single point (2 atoms, 432 k-points): 6 s on 4 vCPUs (Intel Xeon).", "r²SCAN ΔSCF core-level binding energy from a ground state and a spin-polarised core-hole run (32 atoms, 3×3×3 k-mesh): 23 s on 16 vCPUs (AMD EPYC).", "Together these used 2.8 vCPU-hours."]}}